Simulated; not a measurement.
{"series": "Loss of Cl from NClₙH₃₋ₙ as a radical, in the gas", "what_changes": "the number of Cl ligands, n", "about": "These values are gathered from the members' own records, and the series may have further members that aren't given here. A pair of members is compared in the methods that have both. The methods disagree on it if two put it in opposite orders, each by more than any stated margin, and it's otherwise too close to tell if one is within that margin. Signs are counted likewise. A percentage is null where the mean size is within the margin. Agreement between methods doesn't show that they're right.", "quantities": [{"quantity": "the reaction's enthalpy at 298 K, in kJ/mol", "methods_and_checks": ["Single points, in Gaussian bases, on PBE0-D3(BJ) structures, with shared vibrational and spin–orbit terms. CCSD(T) is in a triple-zeta basis, with MP2's correction to quadruple zeta. A member may never have been made. The check that follows covers only the members that are marked as within it. On 36 measured main-group bond enthalpies (nearly all to H, halogens or alkyls, and none of them to Ga or In), ωB97M-V is off by a mean of 10 kJ/mol (3.1%), and passes the marks that were set beforehand."], "members": [{"member": "NH2Cl", "ωB97M-V": 258.9, "PBE0-D3(BJ)": 254.2, "r²SCAN-D4": 243.4, "ωB97M(2)": 255.5, "CCSD(T)": 246.8}, {"member": "NHCl2", "ωB97M-V": 201.2, "PBE0-D3(BJ)": 193.9, "r²SCAN-D4": 186.6, "ωB97M(2)": 198.5, "CCSD(T)": 193.6}, {"member": "NCl3", "ωB97M-V": 146.8, "PBE0-D3(BJ)": 135.3, "r²SCAN-D4": 129.8, "ωB97M(2)": 146.4, "CCSD(T)": 143.5}], "agreement": {"margin": 4.0, "all methods": {"on_each_member's_sign": {"agree": 3, "disagree": 0}, "on_each_pair's_order": {"agree": 3, "disagree": 0}}, "PBE0-D3(BJ) against ωB97M-V": {"on_each_member's_sign": {"agree": 3, "disagree": 0}, "on_each_pair's_order": {"agree": 3, "disagree": 0}, "mean_difference": -7.83, "mean_absolute_difference_as_percent_of_the_mean_size": 3.9, "mean_absolute_difference_in_changes_between_members_as_percent_of_their_mean_size": 6.1}, "r²SCAN-D4 against ωB97M-V": {"on_each_member's_sign": {"agree": 3, "disagree": 0}, "on_each_pair's_order": {"agree": 3, "disagree": 0}, "mean_difference": -15.7, "mean_absolute_difference_as_percent_of_the_mean_size": 7.8, "mean_absolute_difference_in_changes_between_members_as_percent_of_their_mean_size": 2.1}, "ωB97M(2) against ωB97M-V": {"on_each_member's_sign": {"agree": 3, "disagree": 0}, "on_each_pair's_order": {"agree": 3, "disagree": 0}, "mean_difference": -2.17, "mean_absolute_difference_as_percent_of_the_mean_size": 1.1, "mean_absolute_difference_in_changes_between_members_as_percent_of_their_mean_size": 2.7}, "CCSD(T) against ωB97M-V": {"on_each_member's_sign": {"agree": 3, "disagree": 0}, "on_each_pair's_order": {"agree": 3, "disagree": 0}, "mean_difference": -7.67, "mean_absolute_difference_as_percent_of_the_mean_size": 3.8, "mean_absolute_difference_in_changes_between_members_as_percent_of_their_mean_size": 7.9}}}, {"quantity": "the length of the bond that breaks, in Å", "methods_and_checks": ["Relaxed in PBE0-D3(BJ), in the DFT code. On 33 measured gas-phase bond lengths, PBE0-D3(BJ) is off by a mean of 0.009 Å (0.5%), and passes the marks that were set beforehand."], "members": [{"member": "NH2Cl", "PBE0-D3(BJ)": 1.734}, {"member": "NHCl2", "PBE0-D3(BJ)": 1.735}, {"member": "NCl3", "PBE0-D3(BJ)": 1.745}]}]}